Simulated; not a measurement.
{"material": "amorphous SiO₂/largely crystalline HfO₂ with an oxide layer of Tm", "family": "dipole layers between amorphous silica and largely crystalline hafnia", "design": {"dopant": "Tm", "codopant": null, "share": 50}, "added_cations_1e14_per_cm2": {"Tm": 7.26}, "method": "Learned potentials made this structure. NEP89 quenched the two films, and PET-MAD relaxed them, and then, with every mass set to 25 u, melted the middle of the stack at 5000 K, held it at 3200 K for 4.5 ps, cooled it to 1400 K in 9 ps and then to 100 K, and relaxed it. r²SCAN in our DFT code at 500 eV (PAW, Γ point, dipole correction) then relaxed it for up to 12 steps, towards 0.12 eV/Å. Atoms tagged 0 stayed where the potentials put them, and those tagged 2 moved as one body. The undoped stacks' and crystalline oxides' values were calculated beforehand in our DFT code, with the same PAW files. A threshold shift is the vacuum step of a blank, which is the same stack with a layer of HfO₂, less this stack's. The learned potential is poor for open 4f shells, so it melted Lu in place of Tm, and only the DFT relaxation tells the two apart. There Tm is trivalent, with its 4f electrons held in the core, so their levels are left out of the gap.", "check_against_measurements": "This method missed its check: for six elements, differences between mean shifts were 0.32 V off, where 0.25 was allowed and predicting no change gives 0.44. That supports a large change's direction, and not its size. The other quantities are unchecked. No measured shift was compared for Tm.", "limits": "There is no silicon channel, gate metal or fixed charge, and the layer was put at the interface by hand. The potentials have no explicit long-range electrostatics. PET-MAD's energies favour large dipoles more than r²SCAN's do, so it probably exaggerates differences between layers. The slab's free faces can set its gap. The melt's height is fixed by an assumed volume for each oxide, which the added thickness mostly repeats.", "note": "This is one small glass. Its step scatters from glass to glass by 0.6 to 1.2 V, depending on the layer, so only the mean of many is a prediction. A state's shares are as our DFT code divides it among the atoms, and another division would give other shares.", "caution": "Some of these results are doubtful; see the notes after them.", "zero_of_the_shifts": "The blank only adds HfO₂ to HfO₂, which should shift nothing, yet its vacuum step lies 0.26 ± 0.05 V from that of the stack with no layer, for an unknown cause. So the zero of these shifts is unsure by about that much, and those from the blank were mostly more negative than the measured ones.", "threshold_shift_of_all_cells_V": {"mean": -0.266, "standard_error": 0.083, "cells": 126, "mean_from_the_stack_with_no_layer": -0.01}, "r2SCAN": {"vacuum_step_hafnia_less_silica_eV": -1.745, "slab_gap_eV": 4.067, "highest_filled_state_shares": {"Si": 0.01, "O": 0.94, "Hf": 0.04, "Tm": 0.01}, "lowest_empty_state_shares": {"Si": 0.0, "O": 0.39, "Hf": 0.61, "Tm": 0.0}, "threshold_shift_V": 0.217, "largest_force_left_eV_per_angstrom": 0.4, "dopants": {"Tm": {"effective_coordination_number": 5.31, "oxygen_bond_angstrom": 2.209, "share_of_its_oxygens_on_Si": 0.61, "share_of_its_oxygens_on_Hf": 0.43}}, "Si_O_Si_bridges": 40, "oxygens_on_one_Si": 16, "O_O_bonds": 0}, "structure_from_the_learned_potentials": {"cell_angstrom": [10.5, 10.5, 29.0], "elements": "Si O O O O O O O O O Si O Si O O Si Si Si O O O O Si O O O O O Si O O Si O O O Si Si O O O O O O O O Si O Si O O Si Si Si O Si Si Si Si O O Si O O Si O O O Si O O Si O O O Hf Hf Hf O O Hf Hf O O O O Hf O O O Hf O O Hf O O O Hf O O Hf Hf Hf O Hf O O O O Hf O Hf O O O Hf Hf O O O O Hf O Hf O Hf O O O O Hf O O O O O O O Hf O O O O Hf Hf Tm O O O Tm O O Tm O Tm O O Tm O O Tm O Tm O Tm", "tags": "10111111100010110000100100100100111111000100100010111111100011001100011121121111111122221112121212122121122122222111212221212212122211211121122211111111111111111111", "positions_angstrom": [[6.367, 4.11, 11.773], [1.604, 3.578, 8.642], [9.15, 1.394, 9.842], [1.083, 1.788, 10.516], [5.621, 2.79, 12.355], [7.802, 9.79, 9.945], [4.89, 1.071, 14.194], [5.775, 4.609, 10.305], [5.184, 10.305, 10.637], [5.848, 6.997, 9.005], [1.526, 3.075, 7.109], [8.261, 9.441, 5.378], [6.134, 1.517, 13.26], [1.726, 1.472, 7.044], [3.639, 2.306, 19.605], [2.673, 8.541, 13.743], [8.939, 3.014, 6.024], [4.393, 4.19, 7.051], [9.164, 0.213, 7.501], [5.529, 4.785, 5.993], [3.549, 1.814, 9.638], [5.599, 0.946, 6.207], [9.341, 0.075, 5.884], [1.088, 8.342, 14.133], [7.541, 5.536, 7.563], [2.897, 3.779, 6.446], [6.879, 0.436, 12.301], [0.413, 10.182, 5.622], [8.28, 0.438, 8.822], [2.863, 8.352, 12.139], [4.138, 5.215, 8.284], [7.196, 8.347, 6.01], [1.741, 6.049, 12.155], [8.404, 4.206, 14.864], [0.151, 9.827, 10.255], [10.333, 0.83, 10.839], [1.428, 9.204, 9.48], [3.16, 4.567, 13.818], [1.435, 9.415, 7.862], [3.192, 10.084, 5.974], [8.231, 4.339, 5.321], [10.153, 0.904, 12.463], [5.116, 2.912, 7.747], [6.744, 0.899, 8.537], [8.34, 6.71, 9.767], [7.1, 5.345, 6.003], [7.702, 2.66, 7.048], [7.386, 6.855, 8.506], [2.704, 9.962, 10.068], [7.171, 6.848, 5.323], [2.227, 2.741, 9.955], [4.912, 5.79, 9.576], [3.655, 0.651, 15.168], [7.97, 3.972, 11.815], [4.031, 0.231, 9.628], [8.327, 5.759, 14.808], [6.656, 9.799, 11.14], [1.708, 10.411, 6.605], [7.702, 8.119, 7.54], [9.097, 1.572, 5.233], [2.078, 4.454, 12.588], [3.837, 6.405, 10.611], [4.488, 10.1, 8.203], [6.295, 1.896, 7.345], [6.096, 5.469, 12.659], [2.82, 10.111, 14.124], [5.653, 8.899, 6.028], [4.717, 10.113, 6.593], [10.487, 3.394, 6.535], [2.557, 3.742, 11.21], [2.51, 7.127, 11.157], [1.582, 7.642, 9.928], [4.718, 6.04, 23.767], [4.384, 2.635, 16.71], [5.362, 6.001, 18.012], [6.157, 9.543, 22.241], [10.367, 2.536, 18.449], [3.673, 7.574, 14.496], [6.679, 4.302, 18.08], [7.664, 0.854, 19.66], [2.478, 7.962, 19.482], [8.966, 1.067, 17.973], [1.552, 6.012, 19.688], [4.503, 5.36, 16.346], [2.276, 6.042, 23.716], [0.906, 2.542, 22.235], [9.969, 9.541, 23.767], [5.042, 0.792, 21.949], [1.177, 8.046, 17.98], [5.234, 2.808, 18.419], [6.419, 9.515, 19.978], [10.291, 7.792, 21.953], [5.318, 9.553, 17.885], [5.043, 7.79, 21.954], [6.176, 0.958, 18.218], [10.292, 4.292, 21.951], [10.292, 9.62, 18.167], [2.276, 2.542, 23.709], [9.045, 6.124, 19.855], [8.823, 4.29, 23.344], [6.16, 2.541, 22.245], [7.977, 4.427, 19.666], [9.969, 6.041, 23.767], [7.837, 7.771, 19.657], [3.656, 9.814, 19.255], [5.042, 4.29, 21.953], [2.318, 0.789, 21.753], [6.455, 2.582, 20.173], [0.908, 6.042, 22.241], [2.276, 9.545, 23.714], [3.57, 4.289, 23.341], [7.527, 2.544, 23.723], [7.57, 4.287, 21.76], [1.32, 5.638, 16.256], [2.46, 4.117, 19.634], [0.061, 6.126, 17.737], [7.57, 0.797, 21.76], [1.618, 3.617, 17.9], [7.569, 7.791, 21.759], [4.717, 9.54, 23.765], [3.57, 0.79, 23.339], [1.062, 0.776, 18.116], [6.157, 6.04, 22.243], [9.884, 1.775, 15.15], [3.571, 7.79, 23.342], [7.527, 9.545, 23.714], [9.195, 7.789, 17.999], [2.32, 4.293, 21.755], [8.958, 2.603, 19.913], [8.822, 7.791, 23.343], [9.971, 2.54, 23.764], [10.291, 0.791, 21.949], [7.347, 1.904, 14.241], [1.169, 9.529, 20.107], [4.718, 2.539, 23.767], [4.219, 4.685, 19.012], [8.94, 9.639, 19.684], [2.384, 0.745, 19.658], [7.527, 6.042, 23.716], [9.547, 4.358, 18.073], [2.354, 1.656, 15.271], [2.32, 7.791, 21.759], [0.907, 9.542, 22.239], [8.823, 0.791, 23.344], [9.195, 2.911, 13.39], [0.662, 4.091, 13.298], [1.092, 2.532, 20.144], [9.664, 9.73, 16.128], [7.788, 6.628, 11.731], [6.711, 8.367, 11.844], [9.432, 6.418, 15.897], [2.781, 3.777, 15.985], [6.613, 7.725, 17.904], [0.603, 6.28, 14.345], [6.772, 9.805, 16.344], [4.074, 10.281, 16.475], [8.016, 8.169, 16.255], [9.05, 6.41, 13.463], [4.1, 7.543, 18.4], [8.094, 0.982, 16.008], [6.955, 6.566, 15.162], [4.901, 5.962, 14.375], [6.455, 6.108, 20.047], [0.617, 0.261, 14.509]]}, "structure_after_r2SCAN": {"cell_angstrom": [10.5, 10.5, 29.0], "elements": "Si O O O O O O O O O Si O Si O O Si Si Si O O O O Si O O O O O Si O O Si O O O Si Si O O O O O O O O Si O Si O O Si Si Si O Si Si Si Si O O Si O O Si O O O Si O O Si O O O Hf Hf Hf O O Hf Hf O O O O Hf O O O Hf O O Hf O O O Hf O O Hf Hf Hf O Hf O O O O Hf O Hf O O O Hf Hf O O O O Hf O Hf O Hf O O O O Hf O O O O O O O Hf O O O O Hf Hf Tm O O O Tm O O Tm O Tm O O Tm O O Tm O Tm O Tm", "tags": "10111111100010110000100100100100111111000100100010111111100011001100011121121111111122221112121212122121122122222111212221212212122211211121122211111111111111111111", "positions_angstrom": [[6.523, 4.019, 11.519], [1.604, 3.578, 8.642], [9.134, 1.384, 9.862], [1.117, 1.82, 10.476], [5.903, 2.58, 11.87], [7.806, 9.718, 9.875], [5.11, 1.221, 13.934], [5.898, 4.579, 10.104], [5.219, 10.3, 10.636], [5.848, 6.997, 9.005], [1.526, 3.075, 7.109], [8.261, 9.441, 5.378], [6.364, 1.46, 12.958], [1.726, 1.472, 7.044], [3.778, 2.545, 19.017], [2.722, 8.83, 13.584], [8.939, 3.014, 6.024], [4.393, 4.19, 7.051], [9.164, 0.213, 7.501], [5.529, 4.785, 5.993], [3.604, 1.836, 9.606], [5.599, 0.946, 6.207], [9.341, 0.075, 5.884], [1.116, 8.66, 13.852], [7.541, 5.536, 7.563], [2.897, 3.779, 6.446], [7.017, 0.148, 12.296], [0.413, 10.182, 5.622], [8.28, 0.438, 8.822], [3.029, 8.409, 12.028], [4.138, 5.215, 8.284], [7.196, 8.347, 6.01], [1.714, 6.147, 11.938], [8.299, 4.342, 14.763], [0.186, 9.871, 10.323], [10.357, 0.901, 10.846], [1.445, 9.276, 9.477], [3.385, 4.92, 13.464], [1.435, 9.415, 7.862], [3.192, 10.084, 5.974], [8.231, 4.339, 5.321], [10.196, 1.129, 12.467], [5.116, 2.912, 7.747], [6.744, 0.899, 8.537], [8.431, 6.721, 9.681], [7.1, 5.345, 6.003], [7.702, 2.66, 7.048], [7.386, 6.855, 8.506], [2.71, 10.047, 10.063], [7.171, 6.848, 5.323], [2.277, 2.745, 9.907], [4.949, 5.77, 9.541], [3.806, 1.012, 14.885], [8.141, 4.052, 11.583], [4.07, 0.254, 9.623], [8.478, 5.866, 14.531], [6.66, 9.643, 11.058], [1.708, 10.411, 6.605], [7.702, 8.119, 7.54], [9.097, 1.572, 5.233], [2.208, 4.607, 12.398], [3.918, 6.389, 10.621], [4.488, 10.1, 8.203], [6.295, 1.896, 7.345], [6.173, 5.29, 12.467], [2.918, 10.406, 13.897], [5.653, 8.899, 6.028], [4.717, 10.113, 6.593], [10.487, 3.394, 6.535], [2.654, 3.794, 11.09], [2.602, 7.21, 11.048], [1.662, 7.705, 9.839], [4.82, 6.295, 23.172], [4.625, 2.838, 16.118], [5.525, 6.245, 17.504], [6.259, 9.798, 21.645], [10.495, 2.744, 17.557], [3.622, 7.849, 14.441], [6.828, 4.554, 17.546], [7.837, 1.119, 19.116], [2.624, 8.248, 18.929], [9.162, 1.088, 17.555], [1.64, 6.242, 19.135], [4.793, 5.641, 15.785], [2.379, 6.297, 23.12], [1.009, 2.797, 21.64], [10.071, 9.796, 23.171], [5.144, 1.048, 21.354], [1.333, 8.33, 17.46], [5.387, 3.061, 17.864], [6.492, 9.778, 19.345], [10.393, 8.047, 21.357], [5.419, 9.72, 17.429], [5.145, 8.046, 21.358], [6.493, 1.308, 17.559], [10.395, 4.548, 21.356], [10.39, 9.869, 17.755], [2.379, 2.797, 23.113], [9.202, 6.387, 19.27], [8.925, 4.545, 22.748], [6.262, 2.796, 21.65], [8.162, 4.641, 19.077], [10.071, 6.296, 23.171], [7.963, 8.016, 19.094], [3.766, 10.029, 18.847], [5.144, 4.545, 21.357], [2.42, 1.044, 21.158], [6.578, 2.824, 19.608], [1.01, 6.298, 21.645], [2.379, 9.8, 23.118], [3.672, 4.544, 22.746], [7.63, 2.799, 23.127], [7.672, 4.542, 21.164], [1.506, 5.914, 15.963], [2.538, 4.315, 19.037], [0.188, 6.436, 17.382], [7.672, 1.052, 21.164], [1.803, 3.739, 17.298], [7.671, 8.046, 21.164], [4.82, 9.796, 23.169], [3.673, 1.045, 22.743], [1.25, 0.945, 17.43], [6.259, 6.295, 21.647], [10.054, 2.253, 15.339], [3.674, 8.045, 22.747], [7.629, 9.8, 23.118], [9.331, 8.113, 17.489], [2.422, 4.548, 21.159], [9.084, 2.833, 19.184], [8.924, 8.046, 22.747], [10.073, 2.795, 23.168], [10.393, 1.046, 21.353], [7.616, 2.003, 13.821], [1.25, 9.816, 19.525], [4.82, 2.794, 23.172], [4.286, 4.928, 18.38], [9.041, 9.828, 19.306], [2.488, 1.022, 19.035], [7.63, 6.298, 23.12], [9.736, 4.628, 17.547], [2.527, 2.043, 14.848], [2.422, 8.046, 21.163], [1.009, 9.797, 21.644], [8.925, 1.046, 22.748], [9.362, 3.243, 13.289], [0.922, 4.172, 13.266], [1.173, 2.74, 19.505], [9.701, 10.027, 15.632], [7.898, 6.489, 11.605], [6.609, 8.168, 11.692], [9.557, 6.624, 15.535], [3.026, 4.125, 15.519], [6.784, 7.914, 17.34], [0.811, 6.548, 14.082], [6.772, 9.977, 15.838], [4.107, 10.648, 16.233], [8.174, 8.465, 15.68], [9.346, 6.158, 13.149], [4.274, 7.834, 17.861], [7.985, 1.234, 15.747], [7.193, 6.864, 14.521], [5.058, 6.41, 13.868], [6.576, 6.354, 19.492], [0.726, 0.638, 14.426]]}, "notes_on_the_results": {"known_limit": "Where our DFT code holds a lanthanide's 4f shell in the core, it uses pslibrary's PAW files with an added f projector. That projector was set by agreement with VASP, so a repeat in VASP isn't wholly independent. "}, "run_times": ["melt and quench of 2 cells with the learned potential PET-MAD, 64 runs (164 atoms): 2,026 to 4,630 s each on 4 vCPUs (AMD EPYC, Intel Xeon).", "r²SCAN relaxation in our DFT code, 127 runs (164 atoms): 117 to 1,345 s each on 16 vCPUs (AMD EPYC, Intel Xeon).", "HSE06 single point in our DFT code, 4 runs (164 atoms): 503 to 930 s each on 16 vCPUs (AMD EPYC, Intel Xeon)."]}